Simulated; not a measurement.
{"formula": "Rb3Sr(BO3)2", "space_group": "P-3m1", "property": "optical response and colour of a metal", "method": {"name": "r²SCAN", "program": "dft", "known_error": "In our tests on 21 metals, its reflectance near 633 nm missed the measured one by 4 percentage points in the median, but by 19 to 28 in copper, TiN and AuAl₂, and in an earlier test by 38 in VN."}, "notes": ["The spectrum is that of independent particles, without local fields or spin–orbit coupling. The free electrons' damping isn't calculated, but taken as 0.1 eV. The transitions between bands are smeared by 0.1 eV, and their lifetimes, which would smooth peaks and dips, are left out.", "A reflectance is a flat surface's at normal incidence, and the colour is that of its mirror reflection in daylight. They and ε are means over polarisations. The film is free-standing and has that mean ε, and the sunlight is AM1.5G. The sphere is far smaller than the wavelength, and a value for a range is a mean over photon energy. The dip is the lowest clear local minimum from 390 to 750 nm, and its place is only rough.", "These are the figures of the magnetic order that is given, and can change much with that order. The plasma energy and colour can be far off if the moments are false.", "The lowest plasmon is taken as the first energy at which ε₁ rises through zero with an ε₂ under 2, or under 5 if that zero is sharp. The strongest peak of energy loss can lie far higher.", "The remaining notes are on the crystal's structure and ground state.", "r²SCAN can give a metal moments that are too large, or that the real one lacks, and can choose the wrong order."], "caution": "The crystal's structure or ground state is in some doubt; see the notes after the results.", "structure": {"cell": {"a": 5.861, "c": 7.133}, "sites": [["Rb", "1a", 0, 0, 0], ["Rb", "2d", "1/3", "2/3", 0.2679], ["Sr", "1b", 0, 0, 0.5], ["B", "2d", "1/3", "2/3", 0.7121], ["O", "6i", 0.1979, 0.8021, 0.7102]], "relaxed_in": "r²SCAN", "starting_structure": "a calculated one from the Alexandria database"}, "values": {"unscreened_plasma_energy_of_free_electrons_eV": 0.84, "least_unscreened_plasma_energy_over_polarisations_eV": 0.17, "polarisation_of_plasmon_and_onset": "across c", "lowest_plasmon_eV": 0.55, "interband_onset_eV": 0.91, "width_of_clear_window_above_plasmon_eV": 0.36, "reflectance_percent": {"450 nm": 5, "550 nm": 4, "633 nm": 3, "650 nm": 2}, "permittivity_at_633_nm": {"ε1": 2.0, "ε2": 0.01}, "dip_in_reflectance": {"wavelength_nm": 700, "reflectance_percent": 2}, "interband_ε2": {"0.5 eV": 0.0, "0.75 eV": 0.01, "1 eV": 2.2, "1.25 eV": 1.5, "1.5 eV": 0.98, "2 eV": 0.0, "3 eV": 0.0, "5 eV": 0.08}, "colour_CIELAB": {"L*": 23, "a*": -2, "b*": -6, "C*": 6}, "sunlight_absorbed_by_an_opaque_piece_percent": 93, "daylight_through_a_10_nm_film_percent": 99, "width_of_hyperbolic_range_eV": 0.13, "absorption_of_a_small_sphere_in_water_um2_per_um3": {"400 to 700 nm": 0.07, "700 to 1350 nm": 6.0}, "mean_interband_ε2_from_800_to_2500_nm": 1.0}, "ground_state": {"method": "r²SCAN", "program": "dft", "energy_above_hull_meV_per_atom": 29, "magnetic_order": "ferromagnetic", "kind_of_order_is_decided_in_this_method": false}, "notes_on_the_results": {"notes": ["The free electrons' plasma energy is 0.84 eV (1.0 across c and 0.2 along c). The plasmon is given for light polarised across c, where the crystal conducts best. With the transitions between bands, the lowest plasmon lies at 0.55 eV, where that polarisation's ε₁ rises through zero and ε₂, with the free electrons' part, is 0.61. By axis, the lowest plasmons are: 0.55 eV across c and 0.36 eV along c.", "Up to 8 eV, the mean ε₂ of the transitions between bands has local peaks of 2.8 at 1.1 eV and 1.1 at 4.3 eV. For light polarised across c, the ε₂ of the transitions between bands first reaches 1 at 0.91 eV. It stays under 1 from the plasmon up to 0.91 eV, which is a clear window of 0.36 eV.", "At 633 nm, depending on the polarisation, it reflects 2% across c and 5% along c, a contrast of 3 points.", "Between 0.5 and 5 eV, a small sphere of it in water absorbs with its most prominent peak at 4.39 eV, where its cross-section for each volume is 13 μm² per μm³ and ε is 2.1 + 1.4i for the polarisation that absorbs most. The sphere's plasmon needs ε₁ near −3.5 and a small ε₂.", "From 0.37 eV to 0.50 eV the crystal is hyperbolic: ε₁ is negative for one polarisation and positive for another, and in both larger in size than ε₂. The loss matters least at 0.38 eV, where ε is −4.5 + 1.8i across c and 0.38 + 0.10i along c. Its lower end is set by the positive ε₁, and just beyond it ε is 0.06 + 0.15i along c. Its upper end is set by the negative ε₁, and just beyond it ε is −0.67 + 0.75i across c.", "The remaining notes are on the crystal's structure and ground state.", "The magnetic order is undecided, since a rougher run with opposed spins, which are slight within the atomic spheres, ended near or below parallel spins and wasn't followed up.", "The ground state's Fermi level lies about 0.2 eV above a gap of about 0.3 eV, with 1 electron between them for every 12 atoms, and about 0.3 eV below a gap of about 3.3 eV, with 1 hole between them for every 12 atoms. The crystal's carriers and moments are those of holes in its anions' p bands. A functional without exact exchange spreads such holes too far, and so can a hybrid on the same symmetric structure. A real crystal would probably trap them, on single anions or in bonds between two, and not be a magnetic metal."]}, "run_times": {"this_property": ["r²SCAN single point with independent-particle optics (12 atoms, 525 k-points, 108 bands, k·p interpolation between the k-points, spin-polarised): 66 s on 16 vCPUs (Intel Xeon)."]}}